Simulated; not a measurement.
{"formula": "LaPtSn", "space_group": "P-62m", "property": "plasma frequency and Fermi velocity", "method": {"name": "r²SCAN", "program": "The DFT code and BoltzTraP2 26.3.1", "known_error": "In our tests on 28 metals, its plasma frequencies missed the measured ones by 13% in the median and were mostly too high, most of all in the magnets Fe and FeSn, at 1.7 and 2.6 times the measured."}, "notes": ["BoltzTraP2 interpolated the bands from 108 irreducible k-points. The sums over the Fermi surface are at 300 K, without spin–orbit coupling. The plasma frequency is Drude's, unscreened. All electrons are taken to have one mean free path λ, which isn't calculated. Correlations that make electrons heavier are left out."], "values": {"plasma_frequency_eV": 2.09, "rms_fermi_velocity_1e5_m_per_s": 3.9, "resistivity_times_mean_free_path_1e-16_ohm_m2": 46.1, "lowest_plasma_frequency_eV": 1.66, "highest_plasma_frequency_eV": 2.77, "resistivity_times_mean_free_path_along_best_axis_1e-16_ohm_m2": 26.5, "resistivity_times_mean_free_path_along_worst_axis_1e-16_ohm_m2": 73.5}, "structure": {"cell": {"a": 7.69, "c": 4.202}, "sites": [["La", "3f", 0.4146, 0, 0], ["Pt", "1a", 0, 0, 0], ["Pt", "2d", "1/3", "2/3", 0.5], ["Sn", "3g", 0.7523, 0, 0.5]], "relaxed_in": "r²SCAN", "starting_structure": "a calculated one from the Materials Project"}, "ground_state": {"method": "r²SCAN", "program": "dft", "energy_above_hull_meV_per_atom": 0, "magnetic_order": "none"}, "notes_on_the_results": {"notes": ["The plasma frequency is 1.66 eV in the ab plane and 2.77 along c, with a root mean square of 2.09.", "The resistivity times λ is 73.5 × 10⁻¹⁶ Ω m² in the ab plane and 26.5 along c, with a harmonic mean of 46.1."]}, "run_times": {"this_property": ["r²SCAN single point with band energies (9 atoms, 250 k-points, bands at 42 k-points): 28 s on 4 vCPUs (AMD EPYC).", "r²SCAN single point with band energies, 2 runs (9 atoms, 250 k-points): 12 s (bands at 108 k-points) and 67 s (bands at 320 k-points) on 16 vCPUs (AMD EPYC).", "BoltzTraP2, band interpolation and Boltzmann transport, 2 runs (9 atoms, 6 bands): 3 s (42 irreducible k-points) and 3 s (108 irreducible k-points) on 4 vCPUs (Intel Xeon).", "Together these used 23 vCPU-minutes."]}}